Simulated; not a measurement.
{"formula": "Rb2KIF6", "space_group": "P-1", "property": "spin–orbit splittings at the band edges", "method": {"name": "r²SCAN with spin–orbit coupling", "program": "dft", "known_error": "In our tests on 11 semiconductors with no atom heavier than tellurium, r²SCAN's split-off energies were typically 5% under the measured ones (in Carrier and Wei, arXiv:cond-mat/0403409), while its gaps are usually too narrow, and its spin splittings have had only one test against measurement (Sakano et al., arXiv:1205.3005)."}, "notes": ["The bands, and so the gap, were made self-consistent with spin–orbit coupling, with no atom moved.", "The crystal has an inversion, which with time reversal keeps every level twofold, so no band's spins are split.", "Coordinates of k are in the reciprocal axes of the conventional cell.", "The remaining notes are on the crystal's structure and ground state.", "The gap of a halide in r²SCAN is typically 25 to 35% too narrow, by our tests."], "values": {"r²SCAN_gap_without_the_coupling_eV": 3.73, "r²SCAN_gap_with_the_coupling_eV": 3.63, "valence_top_at": "zone-boundary point k = (0, 0, 0.5)", "conduction_bottom_at": "zone-boundary point k = (0.5, 0, 0)", "valence_spin_splitting_meV": 0, "valence_spin_splitting_coefficient_α_eV_Å": 0, "conduction_spin_splitting_meV": 0, "conduction_spin_splitting_coefficient_α_eV_Å": 0}, "structure": {"cell": {"a": 5.35, "b": 5.669, "c": 7.261, "alpha": 107.46, "beta": 102.73, "gamma": 94.21}, "sites": [["Rb", "2i", 0.2443, 0.7419, 0.4938], ["K", "1a", 0, 0, 0], ["I", "1e", 0.5, 0.5, 0], ["F", "2i", 0.1502, 0.5546, 0.8554], ["F", "2i", 0.2167, 0.189, 0.385], ["F", "2i", 0.4038, 0.1272, 0.8617]], "relaxed_in": "r²SCAN", "starting_structure": "a calculated one from the Alexandria database"}, "ground_state": {"method": "r²SCAN", "program": "dft", "energy_above_hull_meV_per_atom": 70, "magnetic_order": "none"}, "notes_on_the_results": {"notes": ["Without the coupling, neither edge is a threefold level that lies clear of the other bands, so no split-off energy is given."]}, "run_times": {"this_property": ["r²SCAN+SOC single point with band energies (10 atoms, 48 k-points, with a search for the band edges over many further k-points): 8 s on 16 vCPUs (AMD EPYC)."]}}